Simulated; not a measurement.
{"series": "Wet etching by H₂O₂, as an oxidant, with 3 further water molecules: SiF₃ bound to a bridging C", "what_changes": "the group that leaves", "about": "These values are gathered from the members' own records, and the series may have further members that aren't given here. A pair of members is compared in the methods that have both. The methods disagree on it if two put it in opposite orders, each by more than any stated margin, and it's otherwise too close to tell if one is within that margin. Signs are counted likewise. A percentage is null where the mean size is within the margin. Agreement between methods doesn't show that they're right.", "quantities": [{"quantity": "the free-energy barrier at 25 °C, in kJ/mol, as the largest rise from the separate reactants, their complex or an intermediate", "methods_and_checks": ["Each cluster is a free molecule, whose name gives the bond that breaks after a dash, or as atoms 1 and 2 of its SMILES, and one step's rate isn't a film's etch rate. The functionals' values are def2-TZVPD single points by PySCF 2.15.1, in SMD water unless another continuum is named, on B3LYP-D4's structures, which a learned potential proposed, and with B3LYP-D4's vibrations. Any CCSD(T) is Psi4 1.11's DLPNO, with MP2's correction to the basis limit and ωB97M-V's solvation. The separate reactants are the cluster alone, and the etchant with its waters, each at 1 mol/L but for water, which is pure. Every method's barrier is along the path whose top is the lowest found by ωB97M-V, though it may start from a minimum beside that path, and every method's highest free energy is on that same path, which needn't be the lowest by the other methods. These calculations missed their check against measurements. ωB97M-V's barriers are 13 kJ/mol (17%) off on average for molecules in water, and order 49 of 53 clearly different pairs rightly, but its differences are about as far off as the measured ones are large. Against films' etch rates it's 27 kJ/mol (30%) off for Si, Ge and their compounds, and 44 (54%) too low for metals' oxides. It orders only 24 of 35 clear pairs of films rightly, and wrongly makes nitride faster than silica in dilute HF, and Ge slower than Si in H₂O₂.", "In our oxidations by peroxides, ωB97M-V is on average 14 kJ/mol (about 12% of the barrier) above CCSD(T) at 100 highest saddles whose O–O is over 1.7 Å, by up to 49, but on average level with it at 292 shorter ones. So a barrier with a long O–O is probably too high, and its choice between two mechanisms with unlike O–O lengths is unreliable.", "The products' complex is the lowest oxidised form that was found, which may lie further steps beyond the last saddle."], "members": [{"member": "SiF₃–CH₃", "note": "Oxidation in several steps.", "ωB97M-V": 141.1, "PBE0-D3(BJ)": 122.5, "r²SCAN-D4": 79.5, "LC-ωPBE-D3(BJ)": 163.1, "CCSD(T)": 135.4, "ωB97M-V in C-PCM": 142.0}, {"member": "SiF₃–CH₂SiH₃", "note": "Oxidation in several steps.", "ωB97M-V": 132.3, "PBE0-D3(BJ)": 115.4, "r²SCAN-D4": 74.1, "LC-ωPBE-D3(BJ)": 154.3, "CCSD(T)": 128.6, "ωB97M-V in C-PCM": 137.8}], "agreement": {"margin": 4.0, "all methods": {"on_each_member's_sign": {"agree": 2, "disagree": 0}, "on_each_pair's_order": {"agree": 1, "disagree": 0}}, "PBE0-D3(BJ) against ωB97M-V": {"on_each_member's_sign": {"agree": 2, "disagree": 0}, "on_each_pair's_order": {"agree": 1, "disagree": 0}, "mean_difference": -17.8, "mean_absolute_difference_as_percent_of_the_mean_size": 13.0, "mean_absolute_difference_in_changes_between_members_as_percent_of_their_mean_size": 19.3}, "r²SCAN-D4 against ωB97M-V": {"on_each_member's_sign": {"agree": 2, "disagree": 0}, "on_each_pair's_order": {"agree": 1, "disagree": 0}, "mean_difference": -59.9, "mean_absolute_difference_as_percent_of_the_mean_size": 43.8, "mean_absolute_difference_in_changes_between_members_as_percent_of_their_mean_size": 38.6}, "LC-ωPBE-D3(BJ) against ωB97M-V": {"on_each_member's_sign": {"agree": 2, "disagree": 0}, "on_each_pair's_order": {"agree": 1, "disagree": 0}, "mean_difference": 22.0, "mean_absolute_difference_as_percent_of_the_mean_size": 16.1, "mean_absolute_difference_in_changes_between_members_as_percent_of_their_mean_size": 0.0}, "CCSD(T) against ωB97M-V": {"on_each_member's_sign": {"agree": 2, "disagree": 0}, "on_each_pair's_order": {"agree": 1, "disagree": 0}, "mean_difference": -4.7, "mean_absolute_difference_as_percent_of_the_mean_size": 3.4, "mean_absolute_difference_in_changes_between_members_as_percent_of_their_mean_size": 22.7}, "ωB97M-V in C-PCM against ωB97M-V": {"on_each_member's_sign": {"agree": 2, "disagree": 0}, "on_each_pair's_order": {"agree": 1, "disagree": 0}, "mean_difference": 3.2, "mean_absolute_difference_as_percent_of_the_mean_size": 2.3, "mean_absolute_difference_in_changes_between_members_as_percent_of_their_mean_size": 52.3}}}, {"quantity": "the path's highest free energy above the separate reactants at 25 °C, in kJ/mol", "methods_and_checks": ["Each cluster is a free molecule, whose name gives the bond that breaks after a dash, or as atoms 1 and 2 of its SMILES, and one step's rate isn't a film's etch rate. The functionals' values are def2-TZVPD single points by PySCF 2.15.1, in SMD water unless another continuum is named, on B3LYP-D4's structures, which a learned potential proposed, and with B3LYP-D4's vibrations. Any CCSD(T) is Psi4 1.11's DLPNO, with MP2's correction to the basis limit and ωB97M-V's solvation. The separate reactants are the cluster alone, and the etchant with its waters, each at 1 mol/L but for water, which is pure. Every method's barrier is along the path whose top is the lowest found by ωB97M-V, though it may start from a minimum beside that path, and every method's highest free energy is on that same path, which needn't be the lowest by the other methods. These calculations missed their check against measurements. ωB97M-V's barriers are 13 kJ/mol (17%) off on average for molecules in water, and order 49 of 53 clearly different pairs rightly, but its differences are about as far off as the measured ones are large. Against films' etch rates it's 27 kJ/mol (30%) off for Si, Ge and their compounds, and 44 (54%) too low for metals' oxides. It orders only 24 of 35 clear pairs of films rightly, and wrongly makes nitride faster than silica in dilute HF, and Ge slower than Si in H₂O₂.", "In our oxidations by peroxides, ωB97M-V is on average 14 kJ/mol (about 12% of the barrier) above CCSD(T) at 100 highest saddles whose O–O is over 1.7 Å, by up to 49, but on average level with it at 292 shorter ones. So a barrier with a long O–O is probably too high, and its choice between two mechanisms with unlike O–O lengths is unreliable.", "The products' complex is the lowest oxidised form that was found, which may lie further steps beyond the last saddle."], "members": [{"member": "SiF₃–CH₃", "ωB97M-V": 141.1, "PBE0-D3(BJ)": 122.5, "r²SCAN-D4": 79.5, "LC-ωPBE-D3(BJ)": 163.1, "CCSD(T)": 135.4, "ωB97M-V in C-PCM": 142.0}, {"member": "SiF₃–CH₂SiH₃", "ωB97M-V": 132.3, "PBE0-D3(BJ)": 115.4, "r²SCAN-D4": 74.1, "LC-ωPBE-D3(BJ)": 154.3, "CCSD(T)": 128.6, "ωB97M-V in C-PCM": 137.8}], "agreement": {"margin": 4.0, "all methods": {"on_each_member's_sign": {"agree": 2, "disagree": 0}, "on_each_pair's_order": {"agree": 1, "disagree": 0}}, "PBE0-D3(BJ) against ωB97M-V": {"on_each_member's_sign": {"agree": 2, "disagree": 0}, "on_each_pair's_order": {"agree": 1, "disagree": 0}, "mean_difference": -17.8, "mean_absolute_difference_as_percent_of_the_mean_size": 13.0, "mean_absolute_difference_in_changes_between_members_as_percent_of_their_mean_size": 19.3}, "r²SCAN-D4 against ωB97M-V": {"on_each_member's_sign": {"agree": 2, "disagree": 0}, "on_each_pair's_order": {"agree": 1, "disagree": 0}, "mean_difference": -59.9, "mean_absolute_difference_as_percent_of_the_mean_size": 43.8, "mean_absolute_difference_in_changes_between_members_as_percent_of_their_mean_size": 38.6}, "LC-ωPBE-D3(BJ) against ωB97M-V": {"on_each_member's_sign": {"agree": 2, "disagree": 0}, "on_each_pair's_order": {"agree": 1, "disagree": 0}, "mean_difference": 22.0, "mean_absolute_difference_as_percent_of_the_mean_size": 16.1, "mean_absolute_difference_in_changes_between_members_as_percent_of_their_mean_size": 0.0}, "CCSD(T) against ωB97M-V": {"on_each_member's_sign": {"agree": 2, "disagree": 0}, "on_each_pair's_order": {"agree": 1, "disagree": 0}, "mean_difference": -4.7, "mean_absolute_difference_as_percent_of_the_mean_size": 3.4, "mean_absolute_difference_in_changes_between_members_as_percent_of_their_mean_size": 22.7}, "ωB97M-V in C-PCM against ωB97M-V": {"on_each_member's_sign": {"agree": 2, "disagree": 0}, "on_each_pair's_order": {"agree": 1, "disagree": 0}, "mean_difference": 3.2, "mean_absolute_difference_as_percent_of_the_mean_size": 2.3, "mean_absolute_difference_in_changes_between_members_as_percent_of_their_mean_size": 52.3}}}, {"quantity": "the free energy of the whole reaction with the neutral reagent, between separate molecules with no explicit water at 25 °C, in kJ/mol", "methods_and_checks": ["Each cluster is a free molecule, whose name gives the bond that breaks after a dash, or as atoms 1 and 2 of its SMILES, and one step's rate isn't a film's etch rate. The functionals' values are def2-TZVPD single points by PySCF 2.15.1, in SMD water unless another continuum is named, on B3LYP-D4's structures, which a learned potential proposed, and with B3LYP-D4's vibrations. Any CCSD(T) is Psi4 1.11's DLPNO, with MP2's correction to the basis limit and ωB97M-V's solvation. The separate reactants are the cluster alone, and the etchant with its waters, each at 1 mol/L but for water, which is pure.", "Against eight measured equilibria, ωB97M-V's net reactions are 28 kJ/mol (109%) too favourable for the four in which HF replaces a borate's OH, and 6 (47%) off on average for the rest."], "members": [{"member": "SiF₃–CH₃", "ωB97M-V": -306.4, "PBE0-D3(BJ)": -300.3, "r²SCAN-D4": -303.6, "LC-ωPBE-D3(BJ)": -305.1, "CCSD(T)": -318.5, "ωB97M-V in C-PCM": -309.6}, {"member": "SiF₃–CH₂SiH₃", "ωB97M-V": -290.3, "PBE0-D3(BJ)": -282.9, "r²SCAN-D4": -286.9, "LC-ωPBE-D3(BJ)": -287.0, "CCSD(T)": -300.7, "ωB97M-V in C-PCM": -293.1}], "agreement": {"margin": 4.0, "all methods": {"on_each_member's_sign": {"agree": 2, "disagree": 0}, "on_each_pair's_order": {"agree": 1, "disagree": 0}}, "PBE0-D3(BJ) against ωB97M-V": {"on_each_member's_sign": {"agree": 2, "disagree": 0}, "on_each_pair's_order": {"agree": 1, "disagree": 0}, "mean_difference": 6.75, "mean_absolute_difference_as_percent_of_the_mean_size": 2.3, "mean_absolute_difference_in_changes_between_members_as_percent_of_their_mean_size": 8.1}, "r²SCAN-D4 against ωB97M-V": {"on_each_member's_sign": {"agree": 2, "disagree": 0}, "on_each_pair's_order": {"agree": 1, "disagree": 0}, "mean_difference": 3.1, "mean_absolute_difference_as_percent_of_the_mean_size": 1.0, "mean_absolute_difference_in_changes_between_members_as_percent_of_their_mean_size": 3.7}, "LC-ωPBE-D3(BJ) against ωB97M-V": {"on_each_member's_sign": {"agree": 2, "disagree": 0}, "on_each_pair's_order": {"agree": 1, "disagree": 0}, "mean_difference": 2.3, "mean_absolute_difference_as_percent_of_the_mean_size": 0.8, "mean_absolute_difference_in_changes_between_members_as_percent_of_their_mean_size": 12.4}, "CCSD(T) against ωB97M-V": {"on_each_member's_sign": {"agree": 2, "disagree": 0}, "on_each_pair's_order": {"agree": 1, "disagree": 0}, "mean_difference": -11.2, "mean_absolute_difference_as_percent_of_the_mean_size": 3.8, "mean_absolute_difference_in_changes_between_members_as_percent_of_their_mean_size": 10.6}, "ωB97M-V in C-PCM against ωB97M-V": {"on_each_member's_sign": {"agree": 2, "disagree": 0}, "on_each_pair's_order": {"agree": 1, "disagree": 0}, "mean_difference": -3.0, "mean_absolute_difference_as_percent_of_the_mean_size": 1.0, "mean_absolute_difference_in_changes_between_members_as_percent_of_their_mean_size": 2.5}}}]}